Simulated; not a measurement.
{"formula": "Gd2CCl2", "space_group": "P-3m1", "property": "electronic permittivity and Born charges", "method": {"name": "HSE06 perturbation theory, with the ions held, on the structure from r²SCAN+rVV10, in its magnetic order and averaged over that order's domains", "program": "dft", "known_error": "In our tests of HSE06 on 15 magnetic insulators, beside four in which it gave no value or didn't finish, the electronic permittivity was typically 6% from the measured one, and no crystal's mean error was much over 10%, except in two compounds of Eu, whose values were 20 and 51% too high, but no tested crystal was made of layers or chains."}, "notes": ["The indices and the reflectance, at normal incidence, hold well below the gap and above the vibrations, and the polarisability is by Clausius and Mossotti's relation. A single permittivity is a mean over directions, and the single index and the reflectance follow from the mean electronic permittivity. The principal indices are listed lowest first, and the birefringence is their spread.", "Tensors have x along a and y in the plane of a and b, and a Born tensor is that of the atom at its site's listed position, with a row for each direction of the field.", "The structure's stability wasn't tested in HSE06.", "The remaining notes are on the crystal's structure and ground state.", "r²SCAN+rVV10 can choose the wrong magnetic order, or give one to a crystal that really has none."], "caution": "Some of these results are doubtful; see the notes after them.", "values": {"electronic_permittivity": 6.17, "refractive_index": 2.48, "principal_refractive_indices": [1.982, 2.7, 2.7], "birefringence": 0.717, "reflectance_below_the_gap": 0.181, "electronic_polarisability_Å3_per_formula_unit": 17.0, "electronic_permittivity_tensor": [[7.29, 0, 0], [0, 7.29, 0], [0, 0, 3.93]], "born_charges_e": [{"site": "Gd", "mean": 3.64, "tensor": [[4.43, 0, 0], [0, 4.43, 0], [0, 0, 2.05]]}, {"site": "C", "mean": -4.4, "tensor": [[-5.7, 0, 0], [0, -5.7, 0], [0, 0, -1.79]]}, {"site": "Cl", "mean": -1.44, "tensor": [[-1.58, 0, 0], [0, -1.58, 0], [0, 0, -1.15]]}]}, "structure": {"cell": {"a": 3.751, "c": 9.214}, "sites": [["Gd", "2d", "1/3", "2/3", 0.1486], ["C", "1a", 0, 0, 0], ["Cl", "2d", "1/3", "2/3", 0.6617]], "relaxed_in": "r²SCAN+rVV10", "starting_structure": "a measured one from the Crystallography Open Database"}, "ground_state": {"method": "r²SCAN+rVV10", "program": "dft", "energy_above_hull_meV_per_atom": 13, "magnetic_order": "antiferromagnetic", "kind_of_order_is_decided_in_this_method": false}, "notes_on_the_results": {"notes": ["Where the gap without exact exchange is narrow or closed, as it is here, HSE06's electronic permittivity can be far off.", "The remaining notes are on the crystal's structure and ground state.", "The magnetic order is undecided, since the lowest states are too close to rank with confidence.", "The gap depends on the order: in r²SCAN+rVV10 and on the same k-points, another state, with a net moment of 14.0 μB per formula unit, has a gap that is 0.40 eV narrower.", "At its size, the gap in r²SCAN+rVV10 is typically 20 to 40% too narrow, by our tests, and can be under half the real one."]}, "run_times": {"this_property": ["HSE06 single point (10 atoms, 36 k-points, spin-polarised): 45 s on 16 vCPUs (AMD EPYC).", "HSE06 DFPT permittivity and Born charges with their ground state (10 atoms, 36 k-points, 384-point k-mesh for the field's response in a reduced basis, 960-point k-mesh for the sum of the electric susceptibility, 16-point k-mesh for the exact exchange in that response, spin-polarised): 89 min on 32 vCPUs (AMD EPYC).", "Together these used 48 vCPU-hours."]}}